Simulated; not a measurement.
{"formula": "Na5NpS5", "space_group": "C2/m", "property": "effective masses", "method": {"name": "r²SCAN without spin–orbit coupling or phonons, as the bare bands' conductivity masses, averaged over each edge's carriers at 300 K", "program": "The DFT code and BoltzTraP2 26.3.1"}, "notes": ["A carrier's mass is the harmonic mean over directions.", "The distance to the next band is the least at one k-point, among the states within 0.1 eV of the edge.", "The masses are averaged over magnetic domains.", "The moments are held in their order, which a real crystal may have lost at 300 K. Another order, even of nearly the same energy, can halve or double a heavy mass.", "In reality an actinide's 5f bands are much changed by spin–orbit coupling and by correlation, which are left out, so the figures for any edge that is made of them are only a rough guide.", "The remaining notes are on the crystal's structure and ground state.", "A partly filled 5f shell has several states in r²SCAN, and a calculation can end in one that is up to 0.1 eV per atom above the lowest, with another gap and another ranking of the magnetic orders.", "The ground state's moments on neptunium are the spins alone, without the orbital moments that spin–orbit coupling brings. The real moments on neptunium, and their order, may be quite different, or they may vanish.", "r²SCAN puts the filled 5f levels of neptunium too high and the empty ones too low, so the real gap may be much wider than r²SCAN's.", "With spin–orbit coupling a gap in r²SCAN is usually too narrow, so it needn't be nearer the real one than the gap without.", "r²SCAN can choose the wrong magnetic order, or give one to a crystal that really has none."], "caution": "Some of these results are doubtful; see the notes after them.", "values": {"electron_mass_mₑ": 5.8, "electron_masses_by_direction_mₑ": {"at 23° from the normal to the ab plane": 3.4, "at 3° from [10−1]": 7.2, "along b": 12}, "electron_density_of_states_mass_mₑ": 4.9, "effective_density_of_conduction_states_at_300_K_per_cm3": 2.7e+20, "distance_to_the_next_conduction_band_of_its_spin_eV": 0.04, "hole_mass_mₑ": 4.6, "hole_masses_by_direction_mₑ": {"along b": 2.6, "along c": 4.3, "normal to the bc plane": 32}, "hole_density_of_states_mass_mₑ": 6.4, "effective_density_of_valence_states_at_300_K_per_cm3": 4.1e+20, "distance_to_the_next_valence_band_of_its_spin_eV": 0.21}, "structure": {"cell": {"a": 13.022, "b": 5.505, "c": 7.863, "beta": 108.57}, "sites": [["Na", "2a", 0, 0, 0], ["Na", "4i", 0.3091, 0, 0.1786], ["Na", "4i", 0.3202, 0, 0.64], ["Np", "2c", 0, 0, 0.5], ["S", "2d", 0, 0.5, 0.5], ["S", "4i", 0.1418, 0, 0.3329], ["S", "4i", 0.1532, 0, 0.8108]], "relaxed_in": "r²SCAN", "starting_structure": "a calculated one from the Open Quantum Materials Database"}, "ground_state": {"method": "r²SCAN", "program": "dft", "energy_above_hull_meV_per_atom": 46, "magnetic_order": "antiferromagnetic"}, "notes_on_the_results": {"notes": ["HSE06 puts a band edge in another valley, so the masses may differ from these.", "The gap of these bands, 0.93 eV, is well under HSE06's, 1.75, so their edges may be other states than the real ones, or have other shapes.", "The magnetic cell is twice as large as the crystal's primitive cell. That folds the bands, so the next band can be the same one, brought from another wavevector."], "on_the_method": {"known_error": "We have no test on magnets or on bands as narrow as its electrons' and holes', whose masses depend strongly on the functional, and whose real carriers often hop as small polarons."}}, "run_times": {"this_property": ["r²SCAN single point with band energies, 5 runs (22 atoms, 90 k-points, spin-polarised): from 64 s (bands at 1 k-point) to 6.5 min (bands at 320 k-points) on 16 vCPUs, summing to 21 min.", "BoltzTraP2, band interpolation and Boltzmann transport (22 atoms, 20 bands, 322 irreducible k-points): 6 s on 4 vCPUs (Intel Xeon).", "Together these used 5.6 vCPU-hours."]}}